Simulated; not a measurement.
{"film": "amorphous In–Ga–Zn oxide (In:Ga:Zn = 2:3:1)", "defect": "one added H", "method": "Plane-wave PAW DFT in VASP 6.6.1, with the potentials In_d, Ga_d_GW, Zn, O and H, at 450 eV, in a periodic amorphous cell of about 72 metal atoms, made self-consistent at the one k-point (¼, ¼, ¼). Each run begins with a rough one in PBEsol, which in a charged cell gives a BRMIX warning, as it starts from neutral atoms. Every run is a single point at a structure that r²SCAN relaxed in our DFT code, in a cell that a learned potential had quenched. A defect's structure is a minimum from a search about one site. It needn't be the lowest there, nor its charge the stable one. The cell has one defect for about 100 O, and a uniform background cancels any charge. Its O are matched to the perfect film's by the least movement, which also names any vacant site, and a distance from the defect is from the nearest of that site and its H. r²SCAN and LAK are meta-GGAs, and HSE06 is a screened hybrid. A shift is a core electron's binding energy, as XPS sees it, less its element's mean in the perfect cell. An initial-state shift has no hole, and is that of the depth of r²SCAN's 1s level, for the metals too. A shift with the hole comes from the cost in total energy of taking an electron from one atom's O 1s, In 3d, Ga 2p or Zn 2p shell and out of the cell, while the valence electrons relax, without spin, and the atoms and the other core electrons are held. That cost less the 1s level's depth is set against its mean over eight O, or two atoms of that metal, drawn at random from the perfect cell, and the difference is added to the initial-state shift. A defect's cell is aligned with the perfect one on the levels of the half of the atoms that lie furthest from the defect. The atoms described are any hydroxyl's O, the nearest metal to any H on metal and, where electrons are trapped, the nearby metal or pair of metals whose spheres gain most s electrons in r²SCAN. Beside an H, those must also match the metals that hold the electrons in our DFT code. If that leaves no O or no metal, the most changed one is added, which is that within 4 Å whose 1s level the defect moves most, up or down. In, Ga and Zn count as bonded to O within 2.65, 2.35 and 2.5 Å, and to H within 2.45, 2.2 and 2.25, and H to O within 1.3.", "film's_making": "The film is modelled by 8 cubic, periodic and stoichiometric cells of 174 atoms, with no surface and no hydrogen of their own. A learned potential cooled each from a melt, at 10 K/ps from 1,900 to 700 K, at no pressure. r²SCAN relaxed the cells to zero pressure, though a cube keeps a shear stress of about 1 GPa, and aged them: it put a vacancy (neutral, and +2) or a proton at each O, or a hydride beside each metal atom, relaxed, undid that and relaxed again, and kept any form that was over 0.04 eV lower with no O–O or metal–metal bond. A wider search can still find lower ones. A sputtered or ALD film isn't made so, and its structure may differ.", "known_errors": "An initial-state shift can have the wrong sign beside a defect: in our first 450 or so defects, r²SCAN's hole added 0.4 to 1.0 eV at a hydroxyl, and took 0.3 to 1.0 eV from a metal with trapped electrons, 0.2 ± 0.1 from a hydride's metal and 0.1 ± 0.2 from an O beside a vacancy. Beside a charged defect that was alone, with no free carriers, the shifts would be roughly 0.2 eV higher for each positive charge and lower for each negative one, which can be 100% of them, and that isn't added. The few drawn atoms leave the zero of the shifts with a hole unsure by about 0.04 eV, or 8% of a shift of 0.5 eV. In five defects' cells, a cutoff of 600 eV or four k-points moved r²SCAN's shifts by at most 0.01 eV, or 2% of their mean size. Between gases, such shifts were within about 5% of those of PySCF with all electrons, though each metal had only two or three gases. No larger cell was tried, and no second code has repeated a film.", "lab_check": "Against hydroxyls' measured O 1s shifts in eight crystalline hydroxides and oxyhydroxides, r²SCAN's were 14% (0.16 eV) off on average, mostly too small, which passes our bar of 25%. LAK's and HSE06's were 12% off. In amorphous InGaZnO₄, ZnGa₂O₄ and ZnAl₂O₄, seven separations of O 1s from a metal's line, less the same in that metal's own oxide, were 92% (0.23 eV) off in r²SCAN, which misses that bar, though the sources themselves scatter by 0.1 to 0.3 eV. The shifts of metal–metal bonds in GaSe and InSe had the right sign and were 33% too small, but are too few for a test. No shift at a vacancy or a hydride was checked.", "series": "XPS shifts: added H atoms in amorphous In–Ga–Zn oxide (In:Ga:Zn = 2:3:1)", "cell": {"name": "cell 8, site 137", "atoms_with_no_defect": "In24 Ga36 Zn12 O102", "side_Å": 12.92, "film's_density_g/cm³": 5.81}, "charge": "−1", "hydrogen_is": "H on metal", "atoms_within_4_Å_of_the_defect_or_described_below,_by_their_numbers_in_this_cell,_xyz_in_Å": "H 174: 0.00 0.00 0.00; Ga 26: 1.44 0.08 0.84; In 15: -0.34 -0.90 -1.61; O 108: 1.12 1.97 0.67; O 136: -1.51 1.07 1.58; O 149: 0.51 -2.40 -0.35; O 137: 0.69 -1.17 2.23; O 133: 2.49 -0.36 -0.75; Ga 51: -2.72 0.36 0.35; O 126: -0.34 0.94 -2.59; O 94: -2.41 -0.78 -1.16; O 78: -1.92 -1.60 1.62; Ga 44: -0.47 2.63 1.37; Ga 55: -0.37 -2.65 1.41; Zn 71: 1.38 1.87 -2.31; In 4: -1.12 -0.23 3.17; O 112: 3.08 0.02 1.78; In 22: 2.65 -2.45 -0.88; O 135: -3.19 1.94 -0.58; O 95: 0.40 -1.73 -3.44", "about_this_form": ["This form came from a search for H on metal, which usually isn't the lowest at this charge: in r²SCAN a hydroxyl beside a metal–metal bond is often lower."], "atoms": [{"line": "O 1s of atom 149", "is": "the most changed O within 4 Å", "neighbours_(and_how_many_O_each_metal_has)": "Ga at 1.99 Å (5 O), Ga at 2.04 Å (5 O), In at 2.13 Å (4 O), In at 2.20 Å (6 O)", "from_the_defect_Å": 2.48, "in_the_perfect_film": "Ga at 2.01 Å (5 O), Ga at 2.03 Å (5 O), In at 2.10 Å (5 O), In at 2.39 Å (6 O)", "moved_from_there_Å": 0.9, "initial-state_shift_in_r²SCAN_eV": -0.04, "of_which_the_change_from_the_perfect_film_eV": -0.5, "shift_with_the_hole_eV": {"r²SCAN": -0.26, "LAK": -0.28, "HSE06": -0.26}}, {"line": "Ga 2p of atom 26", "is": "the nearest metal to an H on metal", "neighbours": "O at 1.89, 1.92, 1.96 and 2.01 Å; H at 1.67 Å; nearest metal In at 3.13 Å", "from_the_defect_Å": 1.67, "in_the_perfect_film": "O at 1.89, 1.90, 2.00, 2.01 and 2.06 Å; nearest metal In at 3.07 Å", "moved_from_there_Å": 0.15, "initial-state_shift_in_r²SCAN_eV": 0.28, "of_which_the_change_from_the_perfect_film_eV": -0.12, "shift_with_the_hole_eV": {"r²SCAN": 0.06, "LAK": 0.07, "HSE06": 0.06}}], "other_atoms_within_4_Å": {"columns": "the atom (and its neighbours), its distance from the defect in Å, its initial-state shift in r²SCAN, and the change in that from the perfect film, in eV", "rows": ["In 15 (4 O and 1 H, was 5 O) 1.88 0.11 -0.04", "O 108 (Ga3) 2.36 0.41 -0.26", "O 136 (InGa2) 2.43 0.21 0.01", "O 137 (In2Ga2) 2.61 0.43 0.13", "O 133 (In2Ga) 2.62 0.23 0.19", "Ga 51 (4 O) 2.77 0.32 0.25", "O 126 (In3Zn) 2.78 -0.38 -0.12", "O 94 (InGa2Zn) 2.79 0.31 0.21", "O 78 (InGa2) 2.98 0.00 0.10", "Ga 44 (4 O, was 5 O) 3.00 0.22 -0.06", "Ga 55 (5 O) 3.02 0.20 -0.06", "Zn 71 (4 O) 3.28 -0.14 0.04", "In 4 (5 O) 3.37 0.13 0.01", "O 112 (In2Ga2) 3.56 -0.41 0.05", "In 22 (6 O) 3.71 0.42 -0.24", "O 135 (InGa2) 3.78 -0.27 0.23", "O 95 (In2Zn2) 3.87 -0.17 -0.22"]}, "initial-state_shifts_in_r²SCAN_of_the_cell's_102_O": {"mean_change_from_the_perfect_film_of_the_11_within_4_Å_eV": -0.02, "greatest_eV": {"here": 0.75, "at_the_same_sites_in_the_perfect_film": 0.98}, "number_over_+0.8_eV": {"here": 0, "at_the_same_sites_in_the_perfect_film": 3}}, "rough_addition_to_the_shifts_beside_the_defect_if_it_were_alone,_with_no_background_or_free_carriers,_as_a_point_charge_in_the_film's_calculated_static_permittivity_eV": -0.2, "mean_seconds_for_one_hole_on_16_vCPUs,_with_the_last_two_starting_from_r²SCAN's_orbitals": {"the start in PBEsol": 332, "r²SCAN": 558, "LAK": 667, "HSE06": 3260}, "run_times": ["r²SCAN ground state, with core levels and field gradients, in VASP, 2 runs (174 to 175 atoms): 685 to 871 s each on 16 vCPUs (AMD EPYC, Intel Xeon).", "single points with a core hole in r²SCAN, then LAK, then HSE06, in VASP, 2 runs (175 atoms): 4,136 to 5,500 s each on 16 vCPUs (AMD EPYC).", "LAK ground state, with core levels and field gradients, in VASP (175 atoms): 860 s on 16 vCPUs (AMD EPYC).", "HSE06 ground state, with core levels and field gradients, in VASP (175 atoms): 3,510 s on 16 vCPUs (AMD EPYC)."]}